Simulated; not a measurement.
{"what": "Modifying a surface, as before an etch: O replaced by 2 F, on bare Cu₂O(111)", "coverage": "3 exchanges in the cell, which is 2.4 per nm², or 3/4 for each (1×1) cell of the unreconstructed face", "series": "The coverage changes, through 1, 3, 6, 9 and 12 in the cell.", "method": "Plane-wave PAW DFT in our DFT code, with a smooth cutoff centred on 570 eV, a Γ-centred 2×2 mesh, a dipole correction, and Gaussian smearing of 0.02 eV, extrapolated to zero. Slabs and gases were relaxed in r²SCAN+rVV10. RPBE, rev-vdW-DF2 and HSE06 are single points on the r²SCAN+rVV10 structures and lattice, and of those only rev-vdW-DF2 has dispersion. The cell keeps the untreated lattice, so a modified layer can be strained. Energies have no zero-point, thermal or spin–orbit terms, and none is a barrier. Each slab's energy had a search for lower electronic states, spin-polarised ones included (a lighter one in HSE06). Each gas is the lowest of a few shapes, in each functional's own lowest spin, which needn't be the measured ground state.", "starting_surface": "Cu₆₄O₃₂, over 124.0 Å². The slab was cut from the bulk crystal, with 4 trilayers, of which the lowest 2 are held. Its back is bare and relaxed. This is the stoichiometric face, whose singly bonded Cu have sunk sideways, 1.6 Å from their sites, and move easily. A face without them may be more stable, and wasn't tried.", "search": "Basin hopping with short anneals, on the learned potentials PET-MAD-XS and PET-MAD-S (1.6), which have no spin, tried 5,244 structures, with the added atoms on the surface, in its bonds and beneath it. From the lowest, 400 more were tried on another learned potential. The lowest structures with other added elements were also tried here, first on a learned potential. The surface's own atoms could move, but none was added or lost beyond the exchange, which fixes only the net composition. A structure didn't count if a molecule had come off, if two like added atoms had bonded, if one lay among the held atoms, or if it stood over 6 Å above the starting top. DFT calculated 20 of them and relaxed 14, with PET-MAD-S choosing the optimiser's steps. DFT ranked them without spin, apart from the few that had a search for lower states, and then tried 8 of the others again with spin. The lowest in this cell needn't be the real surface's form, nor one that it can reach.", "known_errors": "This surface's values haven't been checked against measurements. On elemental metals, r²SCAN+rVV10 overbound 14 measured adatoms by a mean 12% of their bonds (0.41 eV), and RPBE erred by 5%. Against nine measured enthalpies of reactions among main-group gases, the bare electronic energies were off by a mean 2% (0.16 eV) in r²SCAN+rVV10, 8% in RPBE, 5% in rev-vdW-DF2 and 2% in HSE06. Against four of tungsten's fluorides, which also lack spin–orbit coupling, r²SCAN+rVV10 overbound by a mean 7% (0.9 eV). Removal energies haven't been checked against measurements, and aren't etch rates. They can jump by several eV between coverages, with how well the hole heals. Of about 1,600 whose remaining atoms another calculation also reached, a fifth were over 10% lower with the rest in its lowest known form. RPBE's removal energies can be far below the others'. In one test each on Si, TiN and HfO₂, relaxing the slabs in RPBE at its own volume raised them by 1, 5 and 19% (up to 0.65 eV), which closed under a fifth of that difference. A second search, twice as hard and from another seed, ended over 0.05 eV a cell above or below the first in 3 of 78 plain overlayers, and in 33 of 76 rebuilt layers. Those 33 differed by a median 3% of the mean reaction energy (0.04 eV), and four by over 10%. On the same structures and one k-point, VASP differed from our DFT code by a mean 0.7% in both 173 reaction energies (0.01 eV) and 100 removal energies (0.03 eV). Lower structures can still have been missed. A rebuilt layer's shift of levels depends on the structure that its search ended in, which all the methods share. In 76 such layers a second search moved it by a mean 22% (0.24 eV) in r²SCAN+rVV10, and by up to 2 eV, with a change of sign. It moved 78 plain overlayers' shifts by a mean 4%, and seven of those by 0.05 to 0.5 eV. ", "doubts": ["Some of these results are doubtful; see the notes after them."], "lowest_structure_in_r²SCAN+rVV10": "Back bonds broken in the cell, besides those of the atoms that were exchanged: 7. Added atoms that lie beneath a neighbour: 0. Atoms other than H, N, O, S and halogens that lie over 1.2 Å from the starting places that they best match: 2 Cu (up to 1.9 Å). New bonds among the surface's own atoms: 14 Cu–Cu.", "reaction_energies_eV (negative is downhill)": [{"reaction": "O(surface) + 2 HF(g) → 2 F(surface) + H₂O(g)", "mean_from_the_starting_surface": {"r²SCAN+rVV10": -0.98, "RPBE": -0.52, "rev-vdW-DF2": -0.68, "HSE06": -0.58}, "methods_on_its_sign": "they agree", "mean_from_1_to_3_in_the_cell": {"r²SCAN+rVV10": -0.84, "RPBE": -0.19, "rev-vdW-DF2": -0.47, "HSE06": -0.65}}, {"reaction": "O(surface) + F₂(g) → 2 F(surface) + 1/2 O₂(g)", "mean_from_the_starting_surface": {"r²SCAN+rVV10": -4.12, "RPBE": -3.55, "rev-vdW-DF2": -3.68, "HSE06": -3.78}, "methods_on_its_sign": "they agree"}], "taking_off_an_atom": {"about": "The energy to take one atom of the surface into the gas, alone or with ligands from within 5 Å. PET-MAD-S ranked up to 12 unlike atoms that have enough within that reach, mostly with only their own and the nearest others, and DFT relaxed what the easiest of those left behind. That had no further search, so each value is an upper bound on its reaction's energy in this cell. A lone atom was taken from a modified site. Bonds and moves are net changes, since a like atom can drop into the hole. Only these products were tried.", "from_this_surface": [{"leaves_as": "CuF(g)", "its_unpaired_electrons_in_r²SCAN+rVV10": 0, "energy_eV": {"r²SCAN+rVV10": 3.43, "RPBE": 1.83, "rev-vdW-DF2": 2.75, "HSE06": 2.5}, "methods_on_the_sign": "they agree", "bonds_cut": {"Cu–O": 1, "Cu–Cu": 2, "Cu–F": 1}, "its_ligands": "It had 1 of its 1 ligand already.", "atoms_tried": 12, "largest_move_of_the_rest_Å": 0.42, "doubts": ["Some of these results are doubtful; see the notes after them."], "notes_on_the_results": {"doubts": ["It has little or no gap in r²SCAN+rVV10, and the mesh was chosen for a slab with one."]}}]}, "the_modified_layer": {"about": "All in r²SCAN+rVV10, as means over each group. For the surface's own atoms, two numbers are the values before and after the modification. Bonds are judged by distance. A back bond joins two of the starting surface's atoms, other than H and terminal groups, and counts as broken once it's 25% longer or another atom has gone into it. ICOHP (more negative for a stronger covalent bond, and not a bond energy) and the bond order ICOBI come from our DFT code's own, still provisional projection, and compare only between bonds of the same elements. Bader's charges are left out where their basins are in doubt. Löwdin's depend on the projection, and show only trends.", "added_atoms": [{"atoms": "5 F, bonded to 2 Cu", "height_over_those_Å": 1.13, "Bader_charge_e": -0.69, "Löwdin_charge_e": -0.64, "F–Cu": {"length_Å": 1.909, "range_Å": [1.79, 2.07], "ICOHP_eV": -1.97, "ICOBI": 0.23}}, {"atoms": "1 F, bonded to 3 Cu", "height_over_those_Å": 0.35, "Bader_charge_e": -0.72, "Löwdin_charge_e": -0.62, "F–Cu": {"length_Å": 1.99, "range_Å": [1.84, 2.27], "ICOHP_eV": -1.63, "ICOBI": 0.17}}], "lowest_and_highest_added_atom_over_the_starting_top_Å": [-0.54, 0.98], "mean_distance_to_the_nearest_like_added_atom_Å": {"F": 2.78}, "the_surface's_atoms": [{"atoms": "8 Cu, bonded to 1 F of the added atoms", "rise_Å": 0.05, "Bader_charge_e": [0.47, 0.6], "change_of_Löwdin_charge_e": 0.08, "back_bonds_an_atom": {"before": 4.6, "kept": 3.2, "broken": 0.8, "lost_in_the_exchange": 0.6, "new": {"Cu": 1.4}}, "kept_back_bonds": {"to": "Cu, O", "length_Å": [2.489, 2.581], "ICOHP_eV": [-1.13, -1.07], "ICOBI": [0.171, 0.144]}}, {"atoms": "1 Cu, bonded to 2 F of the added atoms", "rise_Å": 0.79, "Bader_charge_e": [0.65, 0.99], "change_of_Löwdin_charge_e": 0.3, "size_of_the_Hirshfeld_moment_μB": [0, 0.37], "back_bonds_an_atom": {"before": 4.0, "kept": 1.0, "broken": 2.0, "lost_in_the_exchange": 1.0}, "kept_back_bonds": {"to": "O", "length_Å": [1.837, 1.894], "ICOHP_eV": [-2.74, -2.25], "ICOBI": [0.336, 0.299]}}, {"atoms": "1 Cu, bonded to 3 F of the added atoms", "rise_Å": 0.19, "Bader_charge_e": [0.65, 0.53], "change_of_Löwdin_charge_e": -0.07, "size_of_the_Hirshfeld_moment_μB": [0, 0.06], "back_bonds_an_atom": {"before": 4.0, "kept": 2.0, "lost_in_the_exchange": 2.0, "new": {"Cu": 3.0}}, "kept_back_bonds": {"to": "Cu", "length_Å": [2.629, 3.036], "ICOHP_eV": [-0.85, -0.29], "ICOBI": [0.157, 0.052]}}], "broken_back_bonds_in_the_cell": 7, "the_cell's_net_and_summed_absolute_moments_μB": {"after": [2.0, 1.9]}}, "levels_eV": {"about": "The edges are the highest filled and lowest empty levels on the mesh, from the vacuum over the top face. The whole slab's are often states of its untreated back, so the upper half's take only levels with a third or more of their weight above about the starting slab's middle, and can jump by 1 eV or more as a level crosses that share. They are a thin slab's, which may be surface states, and aren't the bulk's ionisation energy or electron affinity.", "edges": {"r²SCAN+rVV10": {"before": {"whole_slab": [-5.18, -4.31], "upper_half": [-5.18, -4.31]}, "after": "little or no gap, with the Fermi level at -6.14"}, "HSE06": {"before": {"whole_slab": [-5.82, -3.77], "upper_half": [-5.82, -3.77]}, "after": {"whole_slab": [-6.61, -6.17], "upper_half": [-6.61, -6.17]}}}, "rise_of_the_vacuum_level_over_the_held_atoms'_potential": {"r²SCAN+rVV10": 1.08, "RPBE": 1.11, "rev-vdW-DF2": 1.11, "HSE06": 0.97}}, "other_structures": {"others_that_r²SCAN+rVV10_relaxed_to_within_0.01_to_0.2_eV_a_cell": 4, "some_with_other_sites_or_bonds (which needn't be the next lowest)": [{"r²SCAN+rVV10_energy_above_this_one_eV_a_cell": 0.01, "added_atoms": "5 F bonded to 2 Cu; 1 F bonded to 3 Cu. Broken bonds of the surface's own: 10. New ones: 18."}, {"r²SCAN+rVV10_energy_above_this_one_eV_a_cell": 0.09, "added_atoms": "5 F bonded to 2 Cu; 1 F bonded to 3 Cu, with at least one of those over 0.6 Å above it. Broken bonds of the surface's own: 7. New ones: 13."}, {"r²SCAN+rVV10_energy_above_this_one_eV_a_cell": 0.15, "added_atoms": "3 F bonded to 2 Cu; 2 F bonded to 1 Cu; 1 F bonded to 3 Cu. Broken bonds of the surface's own: 8. New ones: 14."}]}, "structure": {"about": "Relaxed in r²SCAN+rVV10, in Cartesian Å, and without its 48 deepest atoms.", "cell": [[11.965, 0.0, 0.0], [-5.982, 10.362, 0.0], [0.0, 0.0, 28.0]], "added": ["F 2.57 6.40 11.56", "F 0.32 9.05 11.34", "F 7.77 6.62 11.34", "F 6.00 9.43 11.32", "F -3.42 8.96 10.19", "F 2.77 8.76 10.04"], "others": ["Cu 1.10 7.30 10.73", "O -0.36 3.65 10.39", "O 5.71 4.13 10.34", "Cu 6.59 7.83 10.15", "Cu 2.94 5.76 9.87", "Cu -0.01 9.98 9.82", "Cu 4.27 3.22 9.78", "Cu -0.38 5.32 9.77", "Cu 1.16 2.94 9.77", "Cu 10.13 2.86 9.76", "Cu 7.07 3.13 9.74", "Cu 8.24 5.96 9.74", "Cu 5.75 10.17 9.71", "Cu -1.89 8.02 9.69", "Cu 2.66 0.37 9.67", "Cu 8.61 0.19 9.64", "O 2.80 2.18 9.50", "O 8.52 2.02 9.49", "O -0.30 7.13 9.48", "Cu 5.57 5.75 9.48", "Cu 4.36 7.90 9.33", "O 5.69 0.40 8.19", "O 2.72 5.54 8.05", "O 8.72 5.54 8.03", "O 11.66 0.37 7.97", "Cu 6.02 7.36 7.76", "Cu 2.81 2.13 7.66", "Cu -0.19 7.19 7.66", "Cu 8.65 2.06 7.66", "Cu 5.73 2.14 7.54", "Cu -1.76 9.88 7.50", "Cu -1.72 4.68 7.47", "Cu 1.21 4.67 7.44", "Cu -0.27 2.13 7.44", "Cu 7.18 4.70 7.42", "Cu 4.24 4.71 7.42", "Cu 1.20 9.94 7.41", "Cu -3.22 7.29 7.40", "Cu -4.74 9.88 7.39", "Cu 4.17 9.84 7.38", "Cu 2.72 7.26 7.36", "O -3.23 9.02 6.75", "O 2.65 9.00 6.73", "O 5.71 3.81 6.73", "O -0.27 3.83 6.72"]}, "notes_on_the_results": {"doubts": ["It has little or no gap in r²SCAN+rVV10, and the mesh was chosen for a slab with one."]}, "run_times": ["r²SCAN+rVV10 relaxation of the starting surface in our DFT code, with other functionals' single points (96 atoms): 4,288 s on 16 vCPUs (Intel Xeon).", "r²SCAN+rVV10 relaxations of a gas in our DFT code, with other functionals' single points, 5 runs (2 to 3 atoms): 143 to 1,851 s each on 8 vCPUs (AMD EPYC, Intel Xeon).", "relaxations with the treatment undone, on the learned potential PET-MAD-S (1.6): 88 s on 16 vCPUs (Intel Xeon 6975P-C).", "HSE06 single points in our DFT code, from r²SCAN+rVV10's states (96 atoms): 1,711 s on 32 vCPUs (AMD EPYC).", "basin hopping on the learned potentials PET-MAD-XS and PET-MAD-S (1.6), 2 runs (99 atoms): 1,230 to 2,583 s each on 16 vCPUs (AMD EPYC, Intel Xeon).", "random changes to structures, with no calculation, 2 runs: 8 s each on 4 vCPUs (AMD EPYC).", "relaxations with a learned potential, and not DFT, 3 runs (99 atoms): 3 to 34 s each on one shared H100.", "r²SCAN+rVV10 relaxations of a coverage's candidates in our DFT code, with other functionals' single points, 2 runs (99 atoms): 12,342 to 25,852 s each on 16 vCPUs (Intel Xeon, Intel Xeon 6975P-C).", "r²SCAN+rVV10 relaxations of the surfaces that products leave behind, in our DFT code, with other functionals' single points (97 atoms): 11,403 s on 16 vCPUs (AMD EPYC).", "HSE06 single points in our DFT code, from r²SCAN+rVV10's states (99 atoms): 131 s on one H100."]}